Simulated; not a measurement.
{"formula": "CsLiSO4", "space_group": "P2_1/c", "property": "electronic permittivity and Born charges", "method": {"name": "HSE06 perturbation theory, with the ions held, on the structure from r²SCAN", "program": "dft", "known_error": "In our tests of HSE06 on 19 crystals without moments, the electronic permittivity was typically 2% from the measured one, and at worst 35% too low."}, "notes": ["The indices and the reflectance, at normal incidence, hold well below the gap and above the vibrations, and the polarisability is by Clausius and Mossotti's relation. A single permittivity is a mean over directions, and the single index and the reflectance follow from the mean electronic permittivity. The principal indices are listed lowest first, and the birefringence is their spread.", "Tensors have x along a and y in the plane of a and b, and a Born tensor is that of the atom at its site's listed position, with a row for each direction of the field. An element's sites are numbered in the structure's order.", "The structure's stability wasn't tested in HSE06.", "The remaining notes are on the crystal's structure and ground state.", "The gap in r²SCAN is typically 20 to 30% too narrow, by our tests."], "values": {"electronic_permittivity": 2.28, "refractive_index": 1.51, "principal_refractive_indices": [1.508, 1.512, 1.512], "birefringence": 0.004, "reflectance_below_the_gap": 0.041, "electronic_polarisability_Å3_per_formula_unit": 8.13, "electronic_permittivity_tensor": [[2.28, 0, 0], [0, 2.29, 0], [0, 0, 2.28]], "born_charges_e": [{"site": "Cs", "mean": 1.33, "tensor": [[1.32, 0, 0.02], [0, 1.36, 0.01], [-0.03, 0.02, 1.31]]}, {"site": "Li", "mean": 1.16, "tensor": [[1.18, 0.01, -0.06], [0.03, 1.11, 0.09], [0.07, 0, 1.18]]}, {"site": "S", "mean": 3.39, "tensor": [[3.38, 0, -0.12], [-0.02, 3.38, 0.17], [0.06, 0.02, 3.4]]}, {"site": "O1", "mean": -1.47, "tensor": [[-1.64, 0.19, -0.47], [0.17, -1.17, 0.21], [-0.55, 0.25, -1.59]]}, {"site": "O2", "mean": -1.46, "tensor": [[-1.07, 0.01, 0.03], [0.02, -2.29, 0.02], [-0.01, 0.04, -1.03]]}, {"site": "O3", "mean": -1.48, "tensor": [[-1.14, -0.11, 0.28], [-0.09, -1.21, 0.56], [0.2, 0.48, -2.09]]}, {"site": "O4", "mean": -1.47, "tensor": [[-2.03, -0.35, 0.32], [-0.32, -1.18, 0.04], [0.26, 0.06, -1.18]]}]}, "structure": {"cell": {"a": 5.44, "b": 8.904, "c": 10.833, "beta": 119.86}, "sites": [["Cs", "4e", 0.0358, -0.0012, 0.2801], ["Li", "4e", 0.3381, 0.6781, 0.5846], ["S", "4e", 0.3271, 0.2013, 0.0815], ["O", "4e", 0.0362, 0.2532, 0.9788], ["O", "4e", 0.3359, 0.0358, 0.0862], ["O", "4e", 0.4087, 0.2392, 0.7243], ["O", "4e", 0.4742, 0.7415, 0.964]], "relaxed_in": "r²SCAN", "starting_structure": "a calculated one from the Materials Project"}, "ground_state": {"method": "r²SCAN", "program": "dft", "energy_above_hull_meV_per_atom": 0, "magnetic_order": "none"}, "run_times": {"this_property": ["HSE06 single point (28 atoms, 6 k-points): 18 s on 16 vCPUs (Intel Xeon).", "HSE06 DFPT permittivity and Born charges with their ground state (28 atoms, 6 k-points, further k-points of its own for the field's response): 97 s on 16 vCPUs (Intel Xeon).", "Together these used 31 vCPU-minutes."]}}